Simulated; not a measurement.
{"formula": "ScPd6In5", "space_group": "Cmmm", "property": "orbital make-up of the electronic states", "method": {"name": "r²SCAN, with Löwdin's projections of the states", "program": "our DFT code", "known_error": "In our tests on 61 crystals, our DFT code and VASP agreed within 0.05 eV on a centre and 1 point on a share nine times in ten, but another choice of orbitals often changes a share by 10 to 60% of itself, and typically moves a centre by 0.1 eV, or by 0.3 for an early metal's d and 0.7 for a metal's p."}, "notes": ["Our DFT code projects the states on free atoms' orbitals, made orthogonal by Löwdin's method, and our own script averages over energy, so counts and shares are approximate.", "A shell's centre is the mean energy of the middle 80% of its filled states, over all its element's atoms, and its marks are the means around their 10% and 90% points. Its count includes its share of the bonds, so a formally empty shell has one too.", "Energies are from the Fermi level, and states are counted down to −12 eV, or −17 for Sc 3d, In 5s and In 5p. A shell may have gaps between its marks, so its centre is a mean and needn't be a level. Weight in a distant band can pull a mark far out, and the centre too.", "Densities of states are of both spins, and are converged to about 5%, except beside narrow peaks and in dips. Those at the Fermi level are averaged over about 0.1 eV, so beside a steep edge they take in its tail.", "The rest of the states lies in shells that aren't named, such as most elements' outer s, or in no orbital, as between the atoms. Most metals' empty p shells aren't projected on, so their neighbours' counts and shares take in part of that weight.", "The d shell of Sc is wide enough to take in part of the neighbours' states, so its weight in the filled states and at the Fermi level can be too high.", "These states are calculated without spin–orbit coupling, which would split In 5p."], "values": {"filled_shells": {"Sc 3d": {"electrons_per_atom": 1.7, "centre_eV": -2.71, "lower_mark_eV": -5.5, "upper_mark_eV": -0.3}, "Pd 4d": {"electrons_per_atom": 9.4, "centre_eV": -3.39, "lower_mark_eV": -4.8, "upper_mark_eV": -2.0}, "In 5s": {"electrons_per_atom": 1.0, "centre_eV": -6.67, "lower_mark_eV": -8.9, "upper_mark_eV": -2.2}, "In 5p": {"electrons_per_atom": 2.2, "centre_eV": -3.67, "lower_mark_eV": -7.4, "upper_mark_eV": -0.6}}, "states_at_the_fermi_level_per_eV_per_atom": 0.33, "mean_states_per_eV_per_atom_in_ranges_from_the_fermi_level": {"−1.5 to 0 eV": 0.43, "−0.3 to 0 eV": 0.35, "0 to 0.3 eV": 0.33, "0 to 1.5 eV": 0.36}, "shares_at_the_fermi_level_percent": {"In 5p": 39, "Pd 4d": 28, "Sc 3d": 15, "In 5s": 9, "the rest": 10}, "states_at_the_fermi_level_per_eV_per_atom_of_its_element": {"Sc 3d": 0.58, "Pd 4d": 0.18, "In 5s": 0.07, "In 5p": 0.3}}, "structure": {"cell": {"a": 4.622, "b": 13.805, "c": 6.56}, "sites": [["Sc", "2a", 0, 0, 0], ["Pd", "4l", 0, 0.5, 0.2492], ["Pd", "8n", 0, 0.1669, 0.2492], ["In", "2d", 0, 0, 0.5], ["In", "4i", 0, 0.3355, 0], ["In", "4j", 0, 0.3351, 0.5]], "relaxed_in": "r²SCAN", "starting_structure": "a calculated one from the Alexandria database"}, "ground_state": {"method": "r²SCAN", "program": "our DFT code", "energy_above_hull_meV_per_atom": 4, "magnetic_order": "none"}, "notes_on_the_results": {"notes": ["Within 1.5 eV of the Fermi level the density of states, per eV and atom and averaged over about 0.1 eV, is highest (0.73) at +1.45 eV. Within 1.5 eV of the Fermi level it is lowest (0.19) at the lower end of that range."]}, "run_times": {"this_property": ["Our DFT code, r²SCAN single point with density of states (12 atoms, 384 k-points, 2,250-point k-mesh for the density of states): 38 s on 16 vCPUs (AMD EPYC)."]}}